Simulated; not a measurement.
{"fragment": "RuCl2(CO)3", "formula": "RuC3O3Cl2", "covered_by": "C2H5*, 4 in the cell, or 3.7 a nm²", "face": "RuAl(100)", "about": "Part of a network of reactions for the thermal atomic layer deposition of RuAl on itself. The slab was cut from the crystal at rev-vdW-DF2's lattice (a = 2.993 Å), and is 8.8 Å thick, with its lowest 57% of atoms held and Al outermost. In rev-vdW-DF2 it had the lowest surface energy of 8 endings of 5 low-index faces that aren't polar, each in its smallest cell, at chemical potentials midway between those of the film's equilibria with its two neighbouring solids. In rev-vdW-DF2's tests of this slab with Cl, CO and an adatom, a finer k-mesh than the energies' moved an energy of adsorption by up to 0.02 eV (0.9%), a wider cell (where the site was the same) by 0.02 eV (0.9%), and more held layers by 0.02 eV (1.2%), where the percentages are of those energies' mean size.", "method": "Plane-wave PAW DFT in our DFT code. rev-vdW-DF2 made the structures and vibrations, from starts that learned potentials proposed, and r²SCAN+rVV10, optB88-vdW and RPBE are single points on those structures. optB88-vdW is close kin to rev-vdW-DF2, so their agreement shows little. RPBE has no dispersion, so it binds large fragments too weakly, to the slab and to each other. A star marks what is adsorbed. Energies are electronic, with no zero-point energy unless they say so. PET-MAD ran with D3 dispersion. The slab is Al48Ru36, with its lowest 48 atoms held, in a cell of 1.07 nm² by 27.5 Å, with a dipole correction. Its k-mesh is 2×2 shifted for structures and 3×3 for energies, which are extrapolated from a Gaussian smearing of 0.2 eV. Each energy had a search for lower electronic states. rev-vdW-DF2's also tested for a magnet, and the other methods have spin only where it found one. In a bond or a structure the slab's atoms are marked (s) and the layer's (l), and z is from the slab's highest atom under the layer alone. Atoms count as bonded within 1.22 times the sum of their covalent radii plus 0.1 Å, and hollows of different stacking aren't told apart. Wavenumbers are with the slab held still, so by the reduced mass the stretch of a bond to one of its atoms is too low, by up to about half where that atom is much the lighter. The layer is held still too, so the stretch of a heavy atom's bond to one of its light atoms can be several times too low. The layer's copies are spectators, and whatever the equation names is added to them. Every structure has that same count, which stay whole on the slab but are arranged anew, and its energy is taken against the layer alone, as its own search arranged it, which needn't be the lowest way. What is added can squeeze the spectators into the rest of a small cell, which can cost more than on a wide face at this coverage. Only a metal atom that is added, bare or in a complex, may bond to spectators, and not if one of its ligands is their like. Any other bond to one counts as another species, and so as another step. Whether such a layer would form, or last at a process's temperature, isn't tested here.", "the_layer_alone_in_rev-vdW-DF2": {"copies_by_their_bonds": {"C to 1 Al": 4}}, "known_errors": ["Against 9 binding energies of H, O and small molecules on Ru, Rh and Ir, derived from measurements, the mean absolute error was 0.33 eV (29% of the mean size) in rev-vdW-DF2, 0.49 (43%) in r²SCAN+rVV10, 0.33 (29%) in optB88-vdW and 0.29 (25%) in RPBE. In rev-vdW-DF2, all of them were too strong. RPBE's error is mostly that of NH₃ and two alkanes, which it binds too weakly or not at all. In rev-vdW-DF2, 7 differences between them of over 0.2 eV (0.61 on average) were 25% off, and 100% had the right sign. So rev-vdW-DF2 missed our pass mark (0.2 eV and 25%, with differences under 50% off and 85% right in sign). Trends between faces are barely tested. No measured case had a halogen, a precursor or a large ligand, or was on Mo or a compound.", "In all 26 whole reactions that were checked against tabulated enthalpies (of metal halides, carbonyls and RuO₄), all four methods put the way from the gaseous precursor to the film too far uphill, by a mean 1.6 to 1.9 eV a molecule (47% to 57% of the mean size). Their spread doesn't show this error, and how it's shared among the steps is unknown.", "That check is of clean faces. Among spectators only two values were checked, water's binding among O on Ru and CO's barrier to burning among O on Rh (with 0.44 of a layer, against the measured 0.5), and the mean absolute error was 0.18 eV (20% of the mean size) in rev-vdW-DF2, 0.33 (37%) in r²SCAN+rVV10, 0.18 (21%) in optB88-vdW and 0.27 (30%) in RPBE. These are too few for a pass.", "A lower arrangement may exist. A fragment that is no step's reactant has seldom had such a start.", "Of 161 random states and tops on covered faces, a search twice as long from another seed found one lower by over 0.1 eV for 29 (18%), by 1.12 eV at most, and only a higher one for 25. It found one for 1 of the 2 that had none.", "In 14 random cases with no spin in the narrower cells, VASP's r²SCAN+rVV10 gave the saddles' heights over their two ends within 0.008 eV of this program's on average (1.0% of their mean size), and 0.04 eV at worst."], "search": "The learned potential PET-MAD relaxed 56 starts, and then 48 changes to the lowest. The starts brought the free molecule down onto the layer or into a hole in it, or took its poses from the clean face, so a lower form may lie behind a barrier. Some were set aside, as it broke up (3 starts). Another learned potential relaxed the lowest again. DFT relaxed 5 of the proposed structures.", "reaction": "RuCl2(CO)3(g) → RuCl2(CO)3*", "its_energy_eV": {"covered": {"rev-vdW-DF2": -3.49, "r²SCAN+rVV10": -3.71, "optB88-vdW": -3.73, "RPBE": -1.26, "range": "2.47 eV, 81% of their mean size (0.24 eV without RPBE)", "signs": "agree"}, "clean": {"rev-vdW-DF2": -4.45, "r²SCAN+rVV10": -4.58, "optB88-vdW": -4.62, "RPBE": -3.24}}, "rise_from_the_clean_face_eV": {"rev-vdW-DF2": 0.96, "r²SCAN+rVV10": 0.87, "optB88-vdW": 0.89, "RPBE": 1.97, "range": "1.10 eV, 94% of their mean size (0.09 eV without RPBE)", "signs": "agree"}, "entrance": "PET-MAD pressed the molecule through the layer onto the slab and lifted it off in several ways, and DFT relaxed only the highest point of the lowest one or two, with the height of its centre held and springs that keep its bonds from stretching far, which can raise it. A point whose layer then moved by over 0.8 Å is passed over, so the easiest way in may be lower. It lay 6.0 Å from the slab, and at -0.29 eV against the free molecule in rev-vdW-DF2. So no clear barrier over the gas was seen, but the potential may hide one further in. The layer moved by up to 0.3 Å in that relaxation, so a point further in may lie higher.", "in_rev-vdW-DF2": {"bonded": "Ru to 1 Al; O to 1 Al; Cl to 1 Al (×2)", "bonded_on_the_clean_face": "Ru to 1 Al; O to 1 Al; Cl to 1 Al (×2)", "bonds_to_the_slab_Å": {"Ru1–Al(s)": [2.89], "O7–Al(s)": [2.02], "Cl8–Al(s)": [2.36], "Cl9–Al(s)": [2.3]}, "own_bonds_Å": {"Ru1–C2": 1.94, "C2–O3": 1.15, "Ru1–C4": 1.87, "C4–O5": 1.15, "Ru1–C6": 1.82, "C6–O7": 1.21, "Ru1–Cl8": 2.53, "Ru1–Cl9": 2.48}, "bader_charge_e": -1.72, "bader_charges_e": {"Ru1": 0.71, "C2": 0.96, "O3": -1.09, "C4": 0.96, "O5": -1.1, "C6": 0.57, "O7": -1.29, "Cl8": -0.72, "Cl9": -0.7}, "work_function_eV": {"the_layer_alone": 4.12, "with_it": 4.64}, "to_the_nearest_spectators_Å": ["O7–H(l) 2.46", "Cl8–H(l) 2.57", "Cl8–H(l) 2.59"], "structure_Å": "Ru1 0.00 0.00 2.68; C2 -0.44 0.47 4.51; O3 -0.81 0.56 5.60; C4 1.50 -0.93 3.33; O5 2.34 -1.52 3.84; C6 -0.72 -1.53 2.02; O7 -1.31 -2.54 1.73; Cl8 1.17 2.17 2.11; Cl9 -2.11 1.15 2.09; Al(s) 0.26 -0.49 -0.16; Al(s) -1.45 -2.94 -0.24; Al(s) 1.82 2.06 -0.15; Al(s) -2.26 1.21 -0.21; H(l) -3.58 -3.11 2.53; H(l) 3.31 0.74 2.22; H(l) 3.59 3.09 2.08"}, "notes": ["RuCl2(CO)3* is bound differently on the clean face (Ru to 1 Al; O to 1 Al; Cl to 1 Al (×2)), so the two faces' values are of unlike states."], "doubts": ["Some of these results are doubtful; see the notes after them."], "notes_on_the_results": {"doubts": ["In rev-vdW-DF2 2 of 5 starts of RuCl2(CO)3* on the clean face didn't stay as they were. The lowest of those became Ru(CO)3* + 2 Cl*, 1.53 eV below the given state, which may be short-lived.", "On PET-MAD 28 of 112 starts of RuCl2(CO)3* on the clean face broke up, so it may split as it lands. Its state is only the lowest that stayed whole."]}, "run_times": ["a search for a fragment's layers with the learned potential PET-MAD (168 atoms): 5,379 s on 16 vCPUs (AMD EPYC).", "anneals by molecular dynamics, and relaxations with a learned potential, and not DFT (112 atoms): 123 s on one shared H100.", "relaxations with a learned potential, and not DFT, 2 runs (112 to 121 atoms): 1 s each on one shared H100.", "rev-vdW-DF2 relaxation of a slab in our DFT code, 10 runs (112 to 121 atoms): 76 to 472 s each on 16 vCPUs (AMD EPYC, Intel Xeon).", "rev-vdW-DF2 single point on a slab in our DFT code, with a search for lower electronic states, 7 runs (112 to 121 atoms): 33 to 903 s each on 16 vCPUs (AMD EPYC, Intel Xeon).", "a search for a fragment's poses with the learned potential PET-MAD (93 atoms): 1,838 s on 16 vCPUs (Intel Xeon).", "a search for a fragment's poses among spectators with the learned potential PET-MAD (121 atoms): 2,194 s on 16 vCPUs (Intel Xeon).", "r²SCAN+rVV10 single point on a slab in our DFT code, with a search for lower electronic states, 4 runs (112 to 121 atoms): 171 to 253 s each on 16 vCPUs (AMD EPYC).", "optB88-vdW single point on a slab in our DFT code, with a search for lower electronic states, 4 runs (112 to 121 atoms): 60 to 180 s each on 16 vCPUs (AMD EPYC, Intel Xeon).", "RPBE single point on a slab in our DFT code, with a search for lower electronic states, 4 runs (112 to 121 atoms): 40 to 158 s each on 16 vCPUs (AMD EPYC, Intel Xeon).", "rev-vdW-DF2 force constants of an adsorbate by finite differences in our DFT code, 2 runs (121 atoms): 298 to 1,916 s each on 16 vCPUs (AMD EPYC, Intel Xeon).", "rev-vdW-DF2 relaxation with a molecule's height held in our DFT code, with the learned potential PET-MAD choosing the steps, 2 runs (121 atoms): 328 to 630 s each on 16 vCPUs (Intel Xeon)."]}